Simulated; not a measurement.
{"formula": "ZrPd6Cu5", "space_group": "Cmmm", "property": "optical response and colour of a metal", "method": {"name": "r²SCAN", "program": "dft", "known_error": "In our tests on 21 metals, its reflectance near 633 nm missed the measured one by 4 percentage points in the median, but by 19 to 28 in copper, TiN and AuAl₂, and in an earlier test by 38 in VN."}, "notes": ["The spectrum is that of independent particles, without local fields or spin–orbit coupling. The free electrons' damping isn't calculated, but taken as 0.1 eV. The transitions between bands are smeared by 0.1 eV, and their lifetimes, which would smooth peaks and dips, are left out.", "A reflectance is a flat surface's at normal incidence, and the colour is that of its mirror reflection in daylight. They and ε are means over polarisations. The film is free-standing and has that mean ε, and the sunlight is AM1.5G. The sphere is far smaller than the wavelength, and a value for a range is a mean over photon energy. The dip is the lowest clear local minimum from 390 to 750 nm, and its place is only rough.", "r²SCAN puts the filled d bands of Cu too high, so any transitions from them begin too low, in a true metal by some tenths of an eV.", "The lowest plasmon is taken as the first energy at which ε₁ rises through zero with an ε₂ under 2, or under 5 if that zero is sharp."], "values": {"unscreened_plasma_energy_of_free_electrons_eV": 4.52, "least_unscreened_plasma_energy_over_polarisations_eV": 3.97, "polarisation_of_plasmon_and_onset": "along c", "lowest_plasmon_eV": null, "interband_onset_eV": null, "reflectance_percent": {"450 nm": 62, "550 nm": 58, "633 nm": 60, "650 nm": 60}, "permittivity_at_633_nm": {"ε1": -2.2, "ε2": 26}, "dip_in_reflectance": {"wavelength_nm": 560, "reflectance_percent": 57}, "interband_ε2": {"0.5 eV": 51, "0.75 eV": 39, "1 eV": 26, "1.25 eV": 29, "1.5 eV": 29, "2 eV": 25, "3 eV": 14, "5 eV": 6.8}, "plasmonic_quality_−ε1/ε2_at_633_nm": 0.08, "colour_CIELAB": {"L*": 81, "a*": 1, "b*": -3, "C*": 3}, "sunlight_absorbed_by_an_opaque_piece_percent": 39, "daylight_through_a_10_nm_film_percent": 18, "width_of_hyperbolic_range_eV": 0.0, "absorption_of_a_small_sphere_in_water_um2_per_um3": {"400 to 700 nm": 13, "700 to 1350 nm": 4.7}, "mean_interband_ε2_from_800_to_2500_nm": 33}, "structure": {"cell": {"a": 4.024, "b": 12.008, "c": 6.951}, "sites": [["Zr", "2a", 0, 0, 0], ["Pd", "4l", 0, 0.5, 0.258], ["Pd", "8n", 0, 0.1687, 0.2575], ["Cu", "2d", 0, 0, 0.5], ["Cu", "4i", 0, 0.3273, 0], ["Cu", "4j", 0, 0.3361, 0.5]], "relaxed_in": "r²SCAN", "starting_structure": "a calculated one from the Alexandria database"}, "ground_state": {"method": "r²SCAN", "program": "dft", "energy_above_hull_meV_per_atom": 28, "magnetic_order": "none"}, "notes_on_the_results": {"notes": ["The free electrons' plasma energy is 4.52 eV (4.8 along a, 4.0 along b and 4.8 along c). The plasmon is given for light polarised along c, where the crystal conducts best. That polarisation's ε₁ first rises through zero at 1.17 eV, but with an ε₂ of 26 that is too damped to count as a plasmon. That polarisation has no plasmon up to 24 eV.", "For light polarised along c, the ε₂ of the transitions between bands is already over 1 at 0.3 eV, the lowest energy that is looked at, so no onset is given.", "At 633 nm, depending on the polarisation, it reflects 61% along a, 60% along b and 58% along c, a contrast of 4 points by the unrounded values.", "The absorption of a small sphere of it in water has no strong, clear peak between 0.5 and 5 eV, but rises to 77 μm² per μm³ by 5 eV. The sphere's plasmon needs ε₁ near −3.5 and a small ε₂.", "From 1.35 eV to 1.90 eV, ε₁ is negative for one polarisation and positive for another, and that is the widest of several such stretches. But to count as hyperbolic it has to be larger in size than ε₂ in both, and no such range is 0.05 eV wide. Within that stretch it comes nearest at 1.77 eV, where ε is 7.3 + 33i along a, 0.41 + 29i along b and −5.2 + 25i along c."]}, "run_times": {"this_property": ["r²SCAN single point with independent-particle optics (12 atoms, 384 k-points, 198 bands, k·p interpolation between the k-points): 4.0 min on 4 vCPUs (AMD EPYC)."]}}